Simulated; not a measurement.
{"subject": "A step of wet etching: the Y–O bond of Y(OH)₂(H₂O)–OSi(OH)₃, attacked in water by H₂O₂, keeping its O–O bond, with 3 further water molecules", "context": "The cluster is a free molecule that stands for one site of a silicate of Y, with no lattice to hold it. A metal starts with at most four neighbours here, fewer than it has in many solids, and so may react far more easily than its film. Its levels include its uptake of water, which is taken to be fast, so they aren't like for like with a nonmetal's. It can take up only the case's own few waters, which it shares with any second metal, so it may still have too few. The etchant is met in peroxide baths. Clusters and etchants are crossed systematically, so this needn't be a workable etch, and one step's rate isn't a film's etch rate.", "cluster_smiles": "O[Si](O)(O)[O:2][Y:1]([OH])([OH])<-[OH2]", "etchant_smiles": "[OH:3]O", "numbered_atoms": "1 is the centre, 2 leaves it, and 3 or an atom like it attacks. Protons on N, O, S and halogens are free to move, so the names are of the starting forms.", "total_charge": 0, "method": {"search": "A learned potential (OrbMol-v2), with a correction for the solvent that we fitted to DFT, searched at random for the complexes, intermediates and saddles, with protons passing directly or by way of the other molecules. It kept only paths on which the named etchant breaks the named bond, though a water may bind the centre too, and which leave the cluster's other bonds whole. So an attack by another of the molecules, on another bond or on a capping group may be faster. It also left out structures with a further bridge to a metal, which can be much lower. Most of that search ran on a quicker network that we taught to copy the potential, which then refined the lowest. A second search tried more of the waters on each metal, and other ways of sharing them and their protons, at the minima and saddles of the likelier paths, and a third did so again at those that then seemed to decide the barrier. DFT converged those that seemed clearly lower, and ωB97M-V chose among them. B3LYP-D4 binds each of a metal's ligands about 10 kJ/mol more weakly than ωB97M-V. That, and its liking for H₃O⁺, were then allowed for in choosing those forms, the paths and the side wells. All structures are closed shells, so no path by way of radicals, or of the solid's own electrons and holes, was searched.", "structures_and_vibrations": "B3LYP-D4 in PySCF, in a C-PCM continuum of water with SMD's radii (but at least 2 Å for metals), then converged the lowest candidates, followed each saddle downhill to both its ends by relaxations in short steps, and gave the vibrations, by differences of its forces. Its basis is def2-SVP on H to F, and def2-TZVP on heavier atoms without the main groups' f functions, with diffuse functions on N, chalcogens and halogens. Every structure, vibration and energy here is from DFT or beyond. ", "energies": "Final energies are single points by PySCF, in the def2-TZVPD basis with density fitting, in SMD's continuum of water at 25 °C, with SMD18's radii for Br and I and at least 2 Å for each metal. Elements past Kr have def2's scalar-relativistic core potentials, and there is no other relativity, no spin–orbit coupling and no counterpoise correction. The second continuum is C-PCM, with 1.2 times the van der Waals radii (1.32 Å for H, and at least 2.4 Å for metals) and no surface tensions. The values in a vacuum are on the same structures. There most ions with two or more negative charges don't bind their last electrons, which only the basis holds in. CCSD(T) is a composite estimate of its basis limit in a vacuum, with ωB97M-V's solvation energy added: Hartree–Fock in quadruple zeta, MP2's correlation extrapolated from triple and quadruple zeta (both by PySCF), and Psi4's DLPNO-CCSD(T) less its local MP2 in triple zeta, with its normal cut-offs, but for a tight one on pairs and looser ones on triples. The bases are jun-cc-pV(n+d)Z for H, B to F and Al to Cl, cc-pwCVnZ for the d block, and aug-cc-pwCVnZ less its highest diffuse shell for the heavier p block, with core potentials from Cu on. The d block's outer cores and the heavier p block's d shells are correlated, and other cores are frozen. On 14 small reactions of ours, the local approximation was 0.014 eV (0.6% of their mean size) from canonical CCSD(T) on average, and at most 0.04 eV (3%), and bound every complex a little too weakly.", "charges_and_bond_orders": "Charges, Wiberg's bond orders (both in intrinsic atomic orbitals) and frontier levels are ωB97M-V's in SMD. Atoms are numbered by their lines in that point's own structure, and angles are in degrees.", "free_energies": "A free energy adds to each method's energy the zero-point and thermal terms of a rigid rotor and harmonic oscillator, with Grimme's free-rotor entropy for soft modes, at 1 mol/L. Each state is the lowest arrangement that was found for it, with no symmetry number or entropy of conformers, so values are for one bond. Changes of conformer and of hydrogen bonds, the moves of protons away from an intermediate's centre or within the reactants' and products' complexes, and a metal's uptake of water are all taken to be fast.", "barriers_and_rates": "The barrier is the largest rise in free energy along the path, from the separate reactants, their complex, or any intermediate that is reached before that rise's top. B3LYP-D4, with estimated thermal terms, judges which minima off the path are so reached. But where such a minimum seemed deep enough to raise the barrier, and its way in lay within about 30 kJ/mol of that top, ωB97M-V at 25 °C settles it for all methods. Every method's barrier is along the path that is lowest by ωB97M-V, which needn't be its own lowest. Rates are Eyring's, with no tunnelling or recrossing. The continuum is that of pure water at 25 °C at every temperature, which is a rough stand-in for a hot or concentrated bath, and its own entropy is counted in the energy. Bringing molecules together costs a gas's entropy here, so a barrier from the separate reactants probably grows too fast with temperature, by roughly 15 kJ/mol in 100 K, and these rates give no reliable activation energy."}, "known_errors": "These calculations missed their check against measurements, in every method. On 31 measured rates of molecules in water, ωB97M-V's barriers are 13 kJ/mol (17%) off on average, which is over a hundredfold in rate. It orders 49 of 53 clearly different pairs of molecules' rates rightly, but its differences are about as far off as the measured ones are large. Against 19 etch rates of Si, Ge and their compounds, each taken as one site's barrier, it's 27 kJ/mol (30%) off, and orders only 16 of 21 clear pairs rightly, so it doesn't predict selectivities. Its 22 activation energies are 30 kJ/mol (51%) too low on average. No molecule tested an oxidation, fluoride's attack on Si, or any bond of Si or Ge but Si–O, and nothing tested HfO₂, ZrO₂, a low-k film or any III–V compound but AlN. For metals, ωB97M-V's barriers are 15 kJ/mol (29%) too low on average for eight exchanges on dissolved Al and Ga. Against nine etch rates of metals' oxides they are 44 (54%) too low, and order only 8 of 14 clear pairs rightly. In our own tests, three new searches in place of the one, with an earlier and less thorough way of following them up, moved 102 barriers by 4 kJ/mol (6%) on average, 13 of them by over 10, and by at most 26. Converging and vibrating the structures again in a triple-zeta basis on every atom moved 21 smaller cases' barriers by 1.2 kJ/mol (1.4%) on average, and by at most 4. The forces leave out the grid's response. Adding it, on a finer grid, moved 34 structures' free energies by 0.3 kJ/mol on average (0.4% of a typical barrier), and by at most 3.", "separate_reactants": {"about": "The zero of every level is the cluster alone at 1 mol/L, and the etchant together with its waters at 1 mol/L, each in the continuum. Its metal has taken up no more water there, so the other levels include any that it then binds.", "cluster": {"centre": "Y6", "centre's_charge": 1.64, "centre's_neighbours": [{"atoms": "Y6–O5", "group": "O(Si), which leaves", "length_ang": 2.156, "bond_order": 0.63, "charge": -1.03, "hydrogen_bonds_accepted": 0}, {"atoms": "Y6–O7", "group": "OH", "length_ang": 2.164, "bond_order": 0.64, "charge": -0.92, "hydrogen_bonds_accepted": 1, "angle_from_the_leaving_atom": 92}, {"atoms": "Y6–O8", "group": "OH", "length_ang": 2.121, "bond_order": 0.77, "charge": -0.94, "hydrogen_bonds_accepted": 0, "angle_from_the_leaving_atom": 112}, {"atoms": "Y6–O9", "group": "OH₂", "length_ang": 2.366, "bond_order": 0.33, "charge": -0.7, "hydrogen_bonds_accepted": 0, "angle_from_the_leaving_atom": 115}], "highest_filled_eV": -10.566, "lowest_empty_eV": 0.45}, "etchant_with_its_waters": {"molecules": "H₂O₂ + 3 H₂O", "highest_filled_eV": -10.452}}, "mechanism": "binding first: the metal takes a new group, beside its waters or in place of one, and the bond breaks afterwards", "lowest_path_found": [{"point": "the reactants' complex", "molecules": "SiYH₁₁O₉ + H₂O₂ + H₂O", "free_energy_at_25_C_kJ_per_mol": {"ωB97M-V": -53.3, "PBE0-D3(BJ)": -45.7, "r²SCAN-D4": -58.4, "LC-ωPBE-D3(BJ)": -47.8, "ωB97M-V in C-PCM": -94.1}, "energy_without_thermal_terms_by_ωB97M-V_kJ_per_mol": -113.9, "centre": "Y6", "centre's_charge": 1.39, "centre's_neighbours": [{"atoms": "Y6–O5", "group": "O(Si), which leaves", "length_ang": 2.268, "bond_order": 0.45, "charge": -1.01, "hydrogen_bonds_accepted": 1}, {"atoms": "Y6–O7", "group": "OH₂", "length_ang": 2.452, "bond_order": 0.28, "charge": -0.72, "hydrogen_bonds_accepted": 0, "angle_from_the_leaving_atom": 80}, {"atoms": "Y6–O8", "group": "OH₂", "length_ang": 2.385, "bond_order": 0.33, "charge": -0.72, "hydrogen_bonds_accepted": 0, "angle_from_the_leaving_atom": 83}, {"atoms": "Y6–O9", "group": "OH₂", "length_ang": 2.404, "bond_order": 0.31, "charge": -0.69, "hydrogen_bonds_accepted": 0, "angle_from_the_leaving_atom": 85}, {"atoms": "Y6–O12", "group": "OH", "length_ang": 2.208, "bond_order": 0.58, "charge": -0.88, "hydrogen_bonds_accepted": 1, "angle_from_the_leaving_atom": 98}, {"atoms": "Y6–O13", "group": "OH", "length_ang": 2.144, "bond_order": 0.77, "charge": -0.92, "hydrogen_bonds_accepted": 0, "angle_from_the_leaving_atom": 164}]}, {"point": "saddle 1", "what": "Between the two ends of its descents, Y6–O10 forms and H24 moves from O10 to O12.", "unstable_mode_per_cm": "860i", "that_mode_mostly_changes": ["O12–H24", "O10–H24"], "free_energy_at_25_C_kJ_per_mol": {"ωB97M-V": -35.3, "PBE0-D3(BJ)": -17.4, "r²SCAN-D4": -44.7, "LC-ωPBE-D3(BJ)": -26.1, "ωB97M-V in C-PCM": -72.3}, "energy_without_thermal_terms_by_ωB97M-V_kJ_per_mol": -96.9, "centre": "Y6", "centre's_charge": 1.38, "centre's_neighbours": [{"atoms": "Y6–O5", "group": "O(Si), which leaves", "length_ang": 2.264, "bond_order": 0.48, "charge": -1.01, "hydrogen_bonds_accepted": 1}, {"atoms": "Y6–O7", "group": "OH₂", "length_ang": 2.487, "bond_order": 0.27, "charge": -0.71, "hydrogen_bonds_accepted": 0, "angle_from_the_leaving_atom": 79}, {"atoms": "Y6–O8", "group": "OH₂", "length_ang": 2.478, "bond_order": 0.27, "charge": -0.7, "hydrogen_bonds_accepted": 0, "angle_from_the_leaving_atom": 141}, {"atoms": "Y6–O9", "group": "OH₂", "length_ang": 2.479, "bond_order": 0.26, "charge": -0.7, "hydrogen_bonds_accepted": 0, "angle_from_the_leaving_atom": 81}, {"atoms": "Y6–O10", "group": "O(O)", "length_ang": 2.614, "bond_order": 0.22, "charge": -0.52, "hydrogen_bonds_accepted": 1, "angle_from_the_leaving_atom": 74}, {"atoms": "Y6–O12", "group": "OH₂", "length_ang": 2.386, "bond_order": 0.35, "charge": -0.86, "hydrogen_bonds_accepted": 0, "angle_from_the_leaving_atom": 100}, {"atoms": "Y6–O13", "group": "OH₂", "length_ang": 2.437, "bond_order": 0.29, "charge": -0.69, "hydrogen_bonds_accepted": 0, "angle_from_the_leaving_atom": 148}, {"atoms": "Y6–O14", "group": "OH", "length_ang": 2.232, "bond_order": 0.56, "charge": -0.91, "hydrogen_bonds_accepted": 1, "angle_from_the_leaving_atom": 86}], "other_changing_bonds": [{"atoms": "O10–H24", "length_ang": 1.212, "bond_order": 0.41}, {"atoms": "O12–H24", "length_ang": 1.211, "bond_order": 0.42}], "other_imaginary_modes_counted_as_real_per_cm": ["41i"]}, {"point": "intermediate 1", "what": "an intermediate with the bond whole, and a new group other than water on the metal", "molecules": "SiYH₁₁O₁₀ + 2 H₂O", "free_energy_at_25_C_kJ_per_mol": {"ωB97M-V": -61.0, "PBE0-D3(BJ)": -52.2, "r²SCAN-D4": -68.4, "LC-ωPBE-D3(BJ)": -53.4, "ωB97M-V in C-PCM": -102.9}, "energy_without_thermal_terms_by_ωB97M-V_kJ_per_mol": -136.5, "centre": "Y6", "centre's_charge": 1.41, "centre's_neighbours": [{"atoms": "Y6–O5", "group": "O(Si), which leaves", "length_ang": 2.273, "bond_order": 0.46, "charge": -1.01, "hydrogen_bonds_accepted": 1}, {"atoms": "Y6–O7", "group": "OH₂", "length_ang": 2.416, "bond_order": 0.3, "charge": -0.72, "hydrogen_bonds_accepted": 0, "angle_from_the_leaving_atom": 87}, {"atoms": "Y6–O8", "group": "OH₂", "length_ang": 2.41, "bond_order": 0.31, "charge": -0.7, "hydrogen_bonds_accepted": 0, "angle_from_the_leaving_atom": 77}, {"atoms": "Y6–O9", "group": "OH₂", "length_ang": 2.41, "bond_order": 0.3, "charge": -0.72, "hydrogen_bonds_accepted": 0, "angle_from_the_leaving_atom": 85}, {"atoms": "Y6–O10", "group": "OH(O)", "length_ang": 2.422, "bond_order": 0.25, "charge": -0.41, "hydrogen_bonds_accepted": 0, "angle_from_the_leaving_atom": 168}, {"atoms": "Y6–O11", "group": "O(O)", "length_ang": 2.237, "bond_order": 0.49, "charge": -0.57, "hydrogen_bonds_accepted": 0, "angle_from_the_leaving_atom": 155}, {"atoms": "Y6–O12", "group": "OH", "length_ang": 2.24, "bond_order": 0.52, "charge": -0.87, "hydrogen_bonds_accepted": 2, "angle_from_the_leaving_atom": 85}]}, {"point": "saddle 2", "what": "Between the two ends of its descents, Y6–O5 breaks.", "unstable_mode_per_cm": "87i", "that_mode_mostly_changes": ["O5–Y6"], "free_energy_at_25_C_kJ_per_mol": {"ωB97M-V": -26.1, "PBE0-D3(BJ)": -17.2, "r²SCAN-D4": -38.0, "LC-ωPBE-D3(BJ)": -18.2, "ωB97M-V in C-PCM": -64.0}, "energy_without_thermal_terms_by_ωB97M-V_kJ_per_mol": -100.9, "centre": "Y6", "centre's_charge": 1.42, "centre's_neighbours": [{"atoms": "Y6–O5", "group": "O(Si), which leaves", "length_ang": 3.072, "bond_order": 0.11, "charge": -1.05, "hydrogen_bonds_accepted": 2}, {"atoms": "Y6–O7", "group": "OH₂", "length_ang": 2.416, "bond_order": 0.3, "charge": -0.75, "hydrogen_bonds_accepted": 0, "angle_from_the_leaving_atom": 53}, {"atoms": "Y6–O8", "group": "OH₂", "length_ang": 2.405, "bond_order": 0.31, "charge": -0.71, "hydrogen_bonds_accepted": 0, "angle_from_the_leaving_atom": 77}, {"atoms": "Y6–O9", "group": "OH₂", "length_ang": 2.385, "bond_order": 0.32, "charge": -0.73, "hydrogen_bonds_accepted": 0, "angle_from_the_leaving_atom": 80}, {"atoms": "Y6–O10", "group": "OH(O)", "length_ang": 2.419, "bond_order": 0.26, "charge": -0.4, "hydrogen_bonds_accepted": 0, "angle_from_the_leaving_atom": 156}, {"atoms": "Y6–O11", "group": "O(O)", "length_ang": 2.224, "bond_order": 0.51, "charge": -0.57, "hydrogen_bonds_accepted": 0, "angle_from_the_leaving_atom": 151}, {"atoms": "Y6–O12", "group": "OH", "length_ang": 2.201, "bond_order": 0.59, "charge": -0.9, "hydrogen_bonds_accepted": 1, "angle_from_the_leaving_atom": 72}, {"atoms": "Y6–O14", "group": "OH₂", "length_ang": 2.465, "bond_order": 0.27, "charge": -0.7, "hydrogen_bonds_accepted": 0, "angle_from_the_leaving_atom": 124}]}, {"point": "the products' complex", "molecules": "YH₁₀O₇⁺ + SiH₃O₄⁻ + H₂O", "free_energy_at_25_C_kJ_per_mol": {"ωB97M-V": -37.9, "PBE0-D3(BJ)": -31.9, "r²SCAN-D4": -50.0, "LC-ωPBE-D3(BJ)": -31.6, "ωB97M-V in C-PCM": -66.1}, "energy_without_thermal_terms_by_ωB97M-V_kJ_per_mol": -109.4, "centre": "Y6", "centre's_charge": 1.45, "centre's_neighbours": [{"atoms": "Y6–O5", "group": "O(Si), which leaves", "length_ang": 3.959, "bond_order": 0, "charge": -1.08, "hydrogen_bonds_accepted": 2}, {"atoms": "Y6–O7", "group": "OH₂", "length_ang": 2.371, "bond_order": 0.34, "charge": -0.74, "hydrogen_bonds_accepted": 0}, {"atoms": "Y6–O8", "group": "OH₂", "length_ang": 2.382, "bond_order": 0.33, "charge": -0.71, "hydrogen_bonds_accepted": 0}, {"atoms": "Y6–O9", "group": "OH₂", "length_ang": 2.39, "bond_order": 0.31, "charge": -0.73, "hydrogen_bonds_accepted": 0}, {"atoms": "Y6–O10", "group": "OH(O)", "length_ang": 2.403, "bond_order": 0.27, "charge": -0.41, "hydrogen_bonds_accepted": 0}, {"atoms": "Y6–O11", "group": "O(O)", "length_ang": 2.228, "bond_order": 0.5, "charge": -0.57, "hydrogen_bonds_accepted": 0}, {"atoms": "Y6–O12", "group": "OH", "length_ang": 2.201, "bond_order": 0.59, "charge": -0.9, "hydrogen_bonds_accepted": 1}, {"atoms": "Y6–O14", "group": "OH₂", "length_ang": 2.442, "bond_order": 0.28, "charge": -0.7, "hydrogen_bonds_accepted": 0}]}], "barrier": {"at_25_C_kJ_per_mol": {"ωB97M-V": 34.9, "PBE0-D3(BJ)": 35.0, "r²SCAN-D4": 30.6, "LC-ωPBE-D3(BJ)": 35.2, "ωB97M-V in C-PCM": 38.9}, "range_over_the_methods_kJ_per_mol": 8.3, "that_range_as_percent_of_ωB97M-V's_barrier": 24, "by_ωB97M-V_it_runs": "from intermediate 1 to saddle 2", "its_parts_by_ωB97M-V_kJ_per_mol": {"energy_in_a_vacuum": 63.6, "the_continuum": -28.1, "zero_point_energy": -3.1, "thermal_enthalpy": -1.9, "minus_T_times_entropy": 4.3}, "the_same_rise_by_the_structures'_B3LYP-D4_kJ_per_mol": 33.9}, "rates": [{"celsius": 25, "barrier_by_ωB97M-V_kJ_per_mol": 34.9, "log10_of_the_rate_per_second_with_1_mol_per_L_of_etchant": {"ωB97M-V": 6.7, "PBE0-D3(BJ)": 6.7, "r²SCAN-D4": 7.4, "LC-ωPBE-D3(BJ)": 6.6, "ωB97M-V in C-PCM": 6.0}}, {"celsius": 80, "barrier_by_ωB97M-V_kJ_per_mol": 35.4, "log10_of_the_rate_per_second_with_1_mol_per_L_of_etchant": {"ωB97M-V": 7.6, "PBE0-D3(BJ)": 7.6, "r²SCAN-D4": 8.2, "LC-ωPBE-D3(BJ)": 7.6, "ωB97M-V in C-PCM": 7.0}}], "other_minima": [{"point": "intermediate 2", "what": "an intermediate with the bond whole, and a new group other than water on the metal", "molecules": "SiYH₁₁O₁₀ + 2 H₂O", "free_energy_at_25_C_kJ_per_mol": {"PBE0-D3(BJ)": -48.1, "r²SCAN-D4": -68.6, "LC-ωPBE-D3(BJ)": -47.2, "ωB97M-V in C-PCM": -82.5}, "energy_without_thermal_terms_by_ωB97M-V_kJ_per_mol": -128.6, "centre": "Y6", "centre's_charge": 1.4, "centre's_neighbours": [{"atoms": "Y6–O5", "group": "O(Si), which leaves", "length_ang": 2.246, "bond_order": 0.5, "charge": -1.01, "hydrogen_bonds_accepted": 1}, {"atoms": "Y6–O7", "group": "OH₂", "length_ang": 2.412, "bond_order": 0.3, "charge": -0.72, "hydrogen_bonds_accepted": 0, "angle_from_the_leaving_atom": 90}, {"atoms": "Y6–O8", "group": "OH₂", "length_ang": 2.437, "bond_order": 0.28, "charge": -0.72, "hydrogen_bonds_accepted": 0, "angle_from_the_leaving_atom": 81}, {"atoms": "Y6–O9", "group": "OH₂", "length_ang": 2.404, "bond_order": 0.32, "charge": -0.72, "hydrogen_bonds_accepted": 0, "angle_from_the_leaving_atom": 171}, {"atoms": "Y6–O10", "group": "O(O)", "length_ang": 2.217, "bond_order": 0.48, "charge": -0.59, "hydrogen_bonds_accepted": 1, "angle_from_the_leaving_atom": 96}, {"atoms": "Y6–O11", "group": "O(O)", "length_ang": 2.223, "bond_order": 0.48, "charge": -0.59, "hydrogen_bonds_accepted": 1, "angle_from_the_leaving_atom": 89}, {"atoms": "Y6–O12", "group": "OH₂", "length_ang": 2.442, "bond_order": 0.29, "charge": -0.7, "hydrogen_bonds_accepted": 0, "angle_from_the_leaving_atom": 95}]}], "ways_into_side_wells": [{"from": "an intermediate with the bond whole, and a new group other than water on the metal", "to": "intermediate 2", "point": "saddle 3", "what": "Between the two ends of its descents, H19 moves from O11 to O3.", "unstable_mode_per_cm": "331i", "that_mode_mostly_changes": ["O3–H19", "O11–H19"], "free_energy_at_25_C_kJ_per_mol": {"ωB97M-V": -45.0, "PBE0-D3(BJ)": -40.3, "r²SCAN-D4": -61.5, "LC-ωPBE-D3(BJ)": -40.2, "ωB97M-V in C-PCM": -66.7}, "energy_without_thermal_terms_by_ωB97M-V_kJ_per_mol": -114.4, "centre": "Y6", "centre's_charge": 1.44, "centre's_neighbours": [{"atoms": "Y6–O5", "group": "O(Si), which leaves", "length_ang": 2.215, "bond_order": 0.54, "charge": -1.01, "hydrogen_bonds_accepted": 1}, {"atoms": "Y6–O7", "group": "OH₂", "length_ang": 2.393, "bond_order": 0.32, "charge": -0.72, "hydrogen_bonds_accepted": 0, "angle_from_the_leaving_atom": 90}, {"atoms": "Y6–O8", "group": "OH₂", "length_ang": 2.426, "bond_order": 0.29, "charge": -0.71, "hydrogen_bonds_accepted": 0, "angle_from_the_leaving_atom": 80}, {"atoms": "Y6–O9", "group": "OH₂", "length_ang": 2.403, "bond_order": 0.32, "charge": -0.72, "hydrogen_bonds_accepted": 0, "angle_from_the_leaving_atom": 168}, {"atoms": "Y6–O10", "group": "O(O)", "length_ang": 2.237, "bond_order": 0.46, "charge": -0.56, "hydrogen_bonds_accepted": 1, "angle_from_the_leaving_atom": 92}, {"atoms": "Y6–O11", "group": "OH(O)", "length_ang": 2.312, "bond_order": 0.35, "charge": -0.48, "hydrogen_bonds_accepted": 0, "angle_from_the_leaving_atom": 86}, {"atoms": "Y6–O12", "group": "OH₂", "length_ang": 2.414, "bond_order": 0.31, "charge": -0.69, "hydrogen_bonds_accepted": 0, "angle_from_the_leaving_atom": 100}], "other_changing_bonds": [{"atoms": "O3–H19", "length_ang": 1.304, "bond_order": 0.34}, {"atoms": "O11–H19", "length_ang": 1.14, "bond_order": 0.49}]}], "net_reaction": {"about": "That bond's reaction with the neutral reagent, between separate molecules in the continuum with no explicit water, each at 1 mol/L but for water, which is pure. Against eight measured equilibria, ωB97M-V's net reactions are 28 kJ/mol (109%) too favourable for the four in which HF replaces a borate's OH, and 6 (47%) off on average for the rest.", "smiles": "OO + O[Si](O)(O)[O][Y]([OH])([OH])<-[OH2] >> O[O][Y]([OH])([OH])<-[OH2] + O[Si](O)(O)O", "free_energy_at_25_C_kJ_per_mol": {"ωB97M-V": 9.6, "PBE0-D3(BJ)": 13.3, "r²SCAN-D4": 6.8, "LC-ωPBE-D3(BJ)": 14.7, "CCSD(T)": 7.6, "ωB97M-V in C-PCM": 0.6}, "energy_without_thermal_terms_by_ωB97M-V_kJ_per_mol": 22.8}, "other_saddles_or_held_points": {"about": "These are the structures' own B3LYP-D4 energies, with no thermal terms, above the reactants' complex. None is on the paths above.", "list": [{"between": ["the reactants' complex", "an intermediate with the bond whole, and a new group other than water on the metal"], "is_a_saddle": true, "energy_kJ_per_mol": 20.1, "changing_bonds_ang": ["Y–O 3.21"]}, {"between": ["intermediate 1", "an intermediate with the bond whole, and a new group other than water on the metal"], "is_a_saddle": true, "energy_kJ_per_mol": 28.6, "changing_bonds_ang": ["O–H 1.11", "O–H 1.17", "O–H 1.26", "O–H 1.33"]}, {"between": ["the products' complex", "an intermediate with the bond whole, and a new group other than water on the metal"], "is_a_saddle": true, "energy_kJ_per_mol": 31.0, "changing_bonds_ang": ["O–Y 3.47"]}, {"between": ["intermediate 1", "an intermediate with the bond whole, and a new group other than water on the metal"], "is_a_saddle": true, "energy_kJ_per_mol": 32.4, "changing_bonds_ang": ["O–H 1.19", "O–H 1.14", "O–H 1.29", "O–H 1.24"]}, {"between": ["the reactants' complex", "the products' complex"], "is_a_saddle": true, "energy_kJ_per_mol": 40.1, "changing_bonds_ang": ["O–Y 2.92", "Y–O 2.57"]}, {"between": ["an intermediate with the bond whole, and a new group other than water on the metal", "an intermediate with the bond whole, and a new group other than water on the metal"], "is_a_saddle": true, "energy_kJ_per_mol": 44.9, "changing_bonds_ang": ["O–H 1.24", "O–H 1.35", "O–H 1.19", "O–H 1.10"]}]}, "starts_in_the_search": 7708, "series": ["M(OH)₂(H₂O)–OSi(OH)₃, in which what changes is the element M", "Y(OH)₂(H₂O)–OSi(OH)₃ with each etchant"], "structures_ang": {"the separate cluster": ["O -0.874 2.195 -2.279", "Si -0.771 1.731 -0.690", "O -1.971 2.596 0.047", "O 0.621 2.290 -0.016", "O -0.886 0.142 -0.515", "Y 0.394 -1.366 0.345", "O 1.847 0.118 0.954", "O 1.223 -2.651 -1.124", "O -0.563 -2.593 2.127", "H -0.353 1.686 -2.916", "H -2.862 2.522 -0.324", "H 1.253 -2.605 -2.089", "H 2.797 0.045 0.791", "H 1.184 1.559 0.376", "H -0.768 -2.172 2.978", "H -0.272 -3.496 2.335"], "the reactants' complex": ["O -2.058 -1.283 1.704", "Si -2.094 0.172 0.901", "O -3.003 0.078 -0.465", "O -2.905 1.174 1.933", "O -0.579 0.567 0.594", "Y 1.495 -0.324 0.374", "O 0.562 -1.817 2.080", "O 0.418 -1.738 -1.216", "O 2.095 1.140 2.184", "O 0.173 2.037 -2.229", "O -0.374 2.661 -1.043", "O 2.250 1.057 -1.175", "O 3.226 -1.575 0.564", "O -1.297 -0.182 -2.583", "H -2.871 -1.642 2.088", "H -2.488 -0.053 -1.299", "H -3.232 2.014 1.579", "H -0.425 -1.804 2.064", "H 0.971 -2.290 -1.789", "H 1.607 1.974 2.280", "H 3.030 1.365 2.320", "H 1.082 1.664 -1.885", "H -0.483 1.886 -0.412", "H 0.825 -2.749 2.044", "H 3.025 0.928 -1.737", "H 3.596 -2.352 0.997", "H -0.781 0.672 -2.555", "H -1.551 -0.323 -3.507", "H -0.216 -1.257 -1.812"], "saddle 1": ["O 2.548 1.201 1.720", "Si 1.445 0.057 2.247", "O 2.144 -0.863 3.424", "O 0.185 0.787 2.996", "O 0.987 -0.725 0.930", "Y -0.490 -0.019 -0.634", "O 0.970 1.982 -0.413", "O -2.883 -0.189 -1.254", "O 1.528 -0.247 -2.054", "O -1.503 -2.199 0.395", "O -0.491 -2.898 1.176", "O -0.770 -2.046 -1.861", "O -0.952 1.401 -2.559", "O -1.493 1.097 1.019", "H -2.391 0.833 1.260", "H 2.993 -1.282 3.220", "H -0.554 0.964 2.319", "H 0.477 2.789 -0.200", "H -3.088 -0.935 -1.841", "H 1.380 -0.568 -2.957", "H -0.354 2.143 -2.737", "H 0.211 -2.191 1.227", "H -3.497 -0.278 -0.508", "H -1.164 -2.353 -0.758", "H 0.045 -2.530 -2.055", "H -1.850 1.763 -2.618", "H 1.649 1.894 0.296", "H 2.028 0.579 -2.152", "H 2.889 1.833 2.370"], "intermediate 1": ["O -0.010 -1.468 -2.383", "Si -1.321 -1.288 -1.407", "O -2.652 -1.109 -2.362", "O -1.604 -2.691 -0.550", "O -1.080 -0.150 -0.316", "Y 0.752 0.163 0.993", "O -0.709 1.289 2.553", "O -0.005 -2.040 1.613", "O 0.795 2.386 0.063", "O 2.673 0.965 2.231", "O 2.214 -0.391 2.594", "O 1.910 -0.523 -0.797", "O 2.128 1.721 -2.173", "O -2.918 1.188 1.033", "H -0.833 0.886 3.426", "H -2.638 -0.401 -3.023", "H -1.613 -3.535 -1.026", "H -1.613 1.345 2.137", "H -0.580 -2.485 0.948", "H 1.226 2.313 -0.832", "H -0.078 2.779 -0.090", "H 3.513 0.810 1.763", "H -3.128 2.014 0.572", "H 0.821 -1.178 -1.898", "H 2.726 -1.034 -0.699", "H 0.632 -2.703 1.920", "H 2.110 0.812 -1.742", "H 1.583 1.638 -2.970", "H -2.306 0.685 0.420"], "saddle 2": ["O -0.062 -1.219 -2.747", "Si -1.379 -1.392 -1.788", "O -2.595 -1.686 -2.871", "O -1.206 -2.748 -0.810", "O -1.584 -0.172 -0.790", "Y 0.944 0.342 0.877", "O -1.326 0.153 1.681", "O 0.646 -2.038 1.059", "O 0.344 2.588 0.344", "O 3.182 1.162 1.287", "O 2.956 -0.259 1.612", "O 1.553 0.145 -1.229", "O -1.565 2.334 -1.473", "O 0.917 1.404 3.102", "H -1.517 -0.615 2.240", "H -3.472 -1.884 -2.510", "H -1.049 -3.598 -1.247", "H -1.658 -0.070 0.742", "H -0.027 -2.419 0.438", "H -0.373 2.610 -0.357", "H 0.026 3.137 1.077", "H 3.722 1.131 0.476", "H 0.097 1.307 3.611", "H 0.654 -0.696 -2.249", "H 2.497 0.084 -1.432", "H 1.461 -2.540 0.905", "H -1.217 2.418 -2.373", "H -1.605 1.339 -1.289", "H 1.635 1.183 3.716"], "the products' complex": ["O -0.186 -1.414 -2.473", "Si -1.580 -1.663 -1.646", "O -2.525 -2.432 -2.769", "O -1.269 -2.748 -0.393", "O -2.216 -0.371 -0.977", "Y 1.088 0.430 1.050", "O -1.272 0.365 1.266", "O 0.646 -1.889 1.366", "O 0.502 2.556 0.128", "O 3.278 1.312 1.504", "O 3.039 -0.055 2.012", "O 1.565 -0.108 -1.031", "O -1.390 2.036 -1.682", "O 0.691 1.550 3.183", "H -1.629 -0.184 1.980", "H -3.441 -2.615 -2.517", "H -0.989 -3.637 -0.664", "H -1.711 0.035 0.392", "H -0.056 -2.252 0.765", "H 1.217 3.067 -0.280", "H -0.188 2.421 -0.588", "H 3.899 1.179 0.765", "H 1.445 1.921 3.668", "H 0.517 -0.910 -1.943", "H 1.902 0.597 -1.600", "H 1.402 -2.490 1.289", "H -1.708 1.101 -1.476", "H -1.017 1.984 -2.575", "H -0.013 2.216 3.245"], "intermediate 2": ["O -0.912 -0.928 -3.948", "Si -0.303 -0.057 -2.688", "O -1.230 1.284 -2.492", "O 1.240 0.365 -3.163", "O -0.125 -0.857 -1.314", "Y 0.372 0.098 0.657", "O -0.875 -1.624 1.796", "O 2.263 0.925 -0.640", "O 1.201 1.277 2.581", "O -1.534 1.214 0.852", "O -0.610 1.962 -0.050", "O 2.122 -1.505 1.237", "O -1.764 -2.788 -0.458", "O -1.097 2.572 3.036", "H -1.202 -2.088 -0.896", "H 1.895 -2.444 1.322", "H 1.337 0.975 -3.909", "H -1.306 -2.168 1.081", "H -1.085 1.655 -1.555", "H 1.584 0.787 3.325", "H 0.434 1.801 2.944", "H -1.644 2.229 3.758", "H 2.093 0.815 -1.605", "H -1.859 -1.127 -3.946", "H 2.951 -1.480 0.732", "H -2.679 -2.559 -0.680", "H 2.477 1.863 -0.518", "H -0.360 -2.250 2.330", "H -1.381 2.053 2.209"], "saddle 3": ["O -1.313 -0.741 -3.794", "Si -0.475 0.105 -2.635", "O -1.210 1.492 -2.329", "O 1.052 0.480 -3.258", "O -0.232 -0.793 -1.310", "Y 0.382 0.031 0.653", "O -0.897 -1.666 1.753", "O 2.199 0.861 -0.725", "O 1.225 1.312 2.503", "O -1.527 1.183 0.845", "O -0.640 1.996 -0.013", "O 2.099 -1.550 1.268", "O -1.904 -2.700 -0.505", "O -1.134 2.412 3.148", "H -1.333 -1.991 -0.923", "H 1.885 -2.489 1.389", "H 1.542 -0.250 -3.667", "H -1.374 -2.171 1.037", "H -0.975 1.809 -1.086", "H 1.682 0.868 3.234", "H 0.457 1.808 2.902", "H -1.219 3.369 3.024", "H 1.972 0.807 -1.684", "H -1.068 -1.669 -3.922", "H 2.953 -1.529 0.808", "H -2.818 -2.433 -0.684", "H 2.482 1.776 -0.571", "H -0.413 -2.327 2.273", "H -1.399 1.998 2.269"]}, "run_times": ["search by a learned potential (OrbMol-v2) plus a model of solvation (29 atoms): 618 s on 32 vCPUs (AMD EPYC).", "convergence of saddles, with the descents to their ends, by B3LYP-D4 in C-PCM water, in PySCF, 12 runs (29 atoms): 330 to 1,412 s each on 16 vCPUs (AMD EPYC, Intel Xeon).", "relaxation of the lowest candidates by B3LYP-D4 in C-PCM water, in PySCF, 7 runs (29 atoms): 145 to 1,101 s each on 16 vCPUs (AMD EPYC, Intel Xeon).", "search by a learned potential (OrbMol-v2) plus a model of solvation, 6 runs (11 to 29 atoms): 111 to 2,876 s each on 16 vCPUs (AMD EPYC).", "vibrations by B3LYP-D4 in C-PCM water, in PySCF, 7 runs (29 atoms): 809 to 1,578 s each on 32 vCPUs (AMD EPYC, Intel Xeon).", "def2-TZVPD single points in PySCF, in four functionals in SMD water, and in ωB97M-V also in C-PCM and a vacuum, 13 runs (29 atoms): 874 to 1,815 s each on 8 vCPUs (AMD EPYC, Intel Xeon).", "relaxation of the lowest candidates by B3LYP-D4 in C-PCM water, in PySCF (16 atoms): 356 s on 8 vCPUs (AMD EPYC).", "vibrations by B3LYP-D4 in C-PCM water, in PySCF (16 atoms): 320 s on 16 vCPUs (AMD EPYC).", "relaxation of the lowest candidates by B3LYP-D4 in C-PCM water, in PySCF, 4 runs (4 to 13 atoms): 19 to 208 s each on 4 vCPUs (AMD EPYC).", "vibrations by B3LYP-D4 in C-PCM water, in PySCF, 4 runs (4 to 13 atoms): 13 to 251 s each on 4 vCPUs (AMD EPYC, Intel Xeon).", "search by a learned potential (OrbMol-v2) plus a model of solvation, 2 runs (4 to 9 atoms): 60 to 208 s each on 4 vCPUs (AMD EPYC).", "def2-TZVPD single points in PySCF, in four functionals in SMD water, and in ωB97M-V also in C-PCM and a vacuum, 5 runs (4 to 16 atoms): 22 to 508 s each on 4 vCPUs (AMD EPYC, Intel Xeon)."]}